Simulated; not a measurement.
{"formula": "MgGeSb2", "space_group": "I-42d", "property": "point defect", "of": {"defect": "Li on Mg's site"}, "method": {"name": "DD-RSH-CAM supercell at one k-point, with the atoms held where r²SCAN+rVV10 left them after a search in PBEsol, and corrected for its size", "program": "VASP 6.6.1, with our DFT code for the band gap and the permittivities, and pydefect 0.10.1 for the correction", "known_error": "Four deep acceptors' levels were 0.4 to 1.2 eV deeper than measured."}, "notes": ["Charges from +1 to −1 were calculated, in a supercell of 48 atoms whose images lie 11.8 Å apart. There, at one mean-value k-point, away from Γ, VASP relaxed eight defect structures with PBEsol, and then, with r²SCAN+rVV10, the best at each charge that the defect held. A relaxation stops, often at its first step in the second functional, once it is predicted to gain under 4 meV more in the first or 8 meV in the second, and that gain is counted. One that runs out of steps may have up to 50 meV left. The size correction (after Kumagai and Oba) uses a static permittivity of 14.1 to 14.9 by axis.", "Only the nearest neighbours are listed, so longer bonds may be left out.", "A shallow level's depth isn't the hybrid's own, since the model takes its mass and permittivity from the study in r²SCAN.", "The remaining notes are on the crystal's structure and ground state.", "Without spin–orbit coupling, a narrow gap in r²SCAN+rVV10 of a compound of Sb, Te, Hg or Tl can be too wide as well as too narrow.", "With spin–orbit coupling a gap in r²SCAN+rVV10 is usually too narrow, so it needn't be nearer the real one than the gap without."], "values": {"host_band_gap_eV": 1.07, "stable_charges": [0, -1], "transition_levels": [{"charges": "0/-1", "above_valence_band_eV": 0.02, "below_conduction_band_eV": 1.05, "kind": "shallow acceptor"}]}, "structure": {"cell": {"a": 6.41, "c": 12.089}, "sites": [["Mg", "4a", 0, 0, 0], ["Ge", "4b", 0, 0, 0.5], ["Sb", "8d", 0.2717, 0.25, 0.125]], "relaxed_in": "r²SCAN+rVV10", "starting_structure": "a calculated one from the Alexandria database"}, "ground_state": {"method": "r²SCAN+rVV10", "program": "our DFT code", "energy_above_hull_meV_per_atom": 94, "magnetic_order": "none"}, "notes_on_the_results": {"notes": ["VASP then ran DD-RSH-CAM on two of the defect's structures and on the perfect cell, with the atoms held. Those are the states that were stable in r²SCAN or might become so, and the hybrid hasn't tested any other charge. The valence-band top is the perfect cell's highest level, moved by r²SCAN's step from its k-point to the true top, and the gap of 1.1 eV is DD-RSH-CAM's by our DFT code. These values leave out spin–orbit coupling, which narrows the ground state's gap by 0.16 eV. DD-RSH-CAM's share of exact exchange falls from 100% at short range to 8% at long range, which is the inverse of the crystal's electronic permittivity, and is half way between at 0.4 Å.", "As the Fermi level rises through the gap, the defect's charge goes from 0 to −1. (0/−1) is shallow: no deeper state of its hole was found, and a hydrogen-like model with a calculated band mass of 0.28 free-electron masses binds it by roughly 0.018 eV. No positive state was found to be stable in the gap.", "Counting from the valence-band top, the study from r²SCAN+rVV10's energies, in HSE06's gap of 1.0 eV, has (0/−1) shallow, about 0.018 eV from the valence-band top by a hydrogen-like model.", "At a charge of −1, it has 4 Sb at 2.67 Å, where Mg had 4 Sb at 2.81 Å."]}, "run_times": {"this_property": ["Our DFT code, r²SCAN DFPT permittivity and Born charges with their ground state (8 atoms, 147 k-points, further k-points of its own for the field's response): 42 s on 16 vCPUs (AMD EPYC).", "Our DFT code, RPA@r²SCAN dielectric matrix at one q-point with its ground state (8 atoms, 4 k-points, 1,036 empty bands, 150 eV screening cutoff): 31 s on 16 vCPUs (AMD EPYC).", "Our DFT code, DD-RSH-CAM single point (8 atoms, 75 k-points): 46 s on 16 vCPUs (AMD EPYC).", "Our DFT code, DD-RSH-CAM's screened stand-in single point with band energies (8 atoms, 75 k-points, bands at 3 k-points): 98 s on 16 vCPUs (AMD EPYC).", "Our DFT code, r²SCAN single point, 2 runs (8 atoms): 8 s (36 k-points) and 11 s (147 k-points) on 4 vCPUs (AMD EPYC).", "Our DFT code, r²SCAN single point with band energies, 2 runs (8 atoms, 5×5×5 k-mesh): 9 s (bands at 7 k-points) and 21 s (bands at 61 k-points) on 4 vCPUs (AMD EPYC).", "Our DFT code, HSE06 single point with band energies (8 atoms, 75 k-points, bands at 3 k-points): 64 s on 16 vCPUs (AMD EPYC).", "Our DFT code, r²SCAN single point with band energies (8 atoms, 75 k-points, bands at 4 k-points): 7 s on 4 vCPUs (AMD EPYC).", "Our DFT code, r²SCAN DFPT Γ-point phonons, permittivity and Born charges with their ground state (8 atoms, 147 k-points, further k-points of its own for the field's response): 59 s on 16 vCPUs (AMD EPYC).", "pydefect, finite-size charge corrections, 8 runs: 2 to 3 s each on 4 vCPUs (AMD EPYC), summing to 19 s.", "Its runs, timed or not, include those on the perfect crystal, and the semilocal search for the defect's structures."]}}